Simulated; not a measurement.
{"formula": "Ba8Sr6Pt", "space_group": "R-3", "property": "magnetic ground state among collinear orders", "method": {"name": "r²SCAN", "program": "dft", "known_error": "On metals with no moment on V to Ni or in an f shell in our tests, it told rightly whether a magnet has a net moment or is an antiferromagnet in 4 of 7, gave moments to 7 of 18 that have no magnetic order, and made weak magnets' moments several times too large. Its competing phases and elements may have used any of our builds. Put on one zero, their energies agreed within 0.13 meV per atom in nine of ten, but about one magnetic run in fifty ended in another state."}, "notes": ["The moments are spins alone, and a site's is that within a sphere whose radius is about 0.4 of its atom's shortest bond.", "A label such as Ba1 counts that element's sites, in the structure's order.", "The values with spin–orbit coupling rest on a further run, with no atom moved and the spins started along c. All the others leave it out.", "The polarisation is averaged over about 0.1 eV.", "r²SCAN can give a metal moments that are too large, or that the real one lacks, and can choose the wrong order."], "caution": "Some of these results are doubtful; see the notes after them.", "values": {"magnetic_order": "ferromagnetic", "kind_of_order_is_decided_in_this_method": false, "net_moment_μB_per_formula_unit": 1.33, "magnetisation_T": 0.017, "site_moments_μB": {"Ba1": 0.09, "Sr": 0.04}, "spin_polarisation_at_fermi_level_percent": 20, "with_spin_orbit": {"net_spin_moment_μB_per_formula_unit": 1.45}, "without_it_on_the_same_k_points": {"net_spin_moment_μB_per_formula_unit": 1.43}, "list_of_orders": [{"order": "parallel spins", "energy_meV_per_magnetic_atom": 0}, {"order": "no moments", "energy_meV_per_magnetic_atom": 162}]}, "structure": {"cell": {"a": 11.847, "c": 22.076}, "sites": [["Ba", "6c", 0, 0, 0.2556], ["Ba", "18f", 0.0456, 0.2336, 0.9183], ["Sr", "18f", 0.055, 0.2361, 0.4192], ["Pt", "3a", 0, 0, 0]], "relaxed_in": "r²SCAN", "starting_structure": "a calculated one from the Alexandria database"}, "ground_state": {"method": "r²SCAN", "program": "dft", "energy_above_hull_meV_per_atom": 10}, "notes_on_the_results": {"notes": ["A rougher run with slight opposed spins ended close enough in energy to parallel spins that those may not be the lowest, so the kind of order isn't decided.", "By their coarse meshes of k-points, the list's energies can be several meV off.", "This is the lowest state found from six collinear starts. The list's distances and energies, per magnetic atom, are from rougher runs with fewer k-points, on the structure relaxed from parallel spins. With the two compared states relaxed and with the full k-points, the best other state lies 155 meV per magnetic atom higher. Most of the moment lies outside the spheres of the atoms that count as magnetic, so these energies aren't couplings between those atoms' spins. One rougher run, whose opposed spins are slight within the atomic spheres, ended 27 meV per magnetic atom above parallel spins, and isn't counted among the other states. So parallel spins may lead by less or not at all. The atoms that count as magnetic here are 1/4 of the Ba."]}}